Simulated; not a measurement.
{"material": "amorphous Zr₇₆Sc₂₄ oxide", "family": "amorphous high-κ oxides", "design": {"base": "Zr", "second": "Sc", "second_percent": 24, "third": null, "third_percent": 0, "fourth": null, "fourth_percent": 0, "nitrogen": 0}, "nominal_atomic_percent": {"O": 65.28, "Sc": 8.33, "Zr": 26.39}, "method": "One cell of this glass, which learned potentials quenched from the melt and DFT then relaxed. One cell's values scatter about the glass's. Springs kept the hot anions from pairing. So fast a quench leaves more disorder than a real glass has, and the composition may really crystallise or unmix. VASP then calculated the cells in r²SCAN+rVV10 at one k-point, without spin. A cell counts as relaxed if no force is over 0.15 eV/Å. A learned potential proposes how the ions follow a strain or a field, and directions in which it slides are pinned. That can leave one cell's modulus a fifth too high. The moduli are Voigt's averages, an upper bound. Neighbours are counted within 1.32 times the cation's usual distance to its three nearest anions, and their means are over the cations. The mean bond length averages each kind of bond's median. The formation energy is from the elements' crystals and molecules, whose runs had their own cutoff and k-meshes, with no correction. The electrons' responses are plain r²SCAN's. The spectrum is of independent electrons on a finer mesh, with the empty bands raised by HSE06's shift. Tauc's line is fitted where α is 30,000 to 200,000 per cm, and no gap is given where it ends well below the cells' lowest transitions. The index is at 633 nm, from ε∞ in a finite field, with that spectrum's dispersion.", "check_against_measurements": {"summary": "Against measurements on dense films and bulk glasses of oxides and oxynitrides, this method's mean error, and its root-mean-square error in a change, were: density 1% low and 5% (45 cases); Young's modulus 18% low and 21% (29 cases); index 1% high and 3% (34 cases); dielectric constant κ 3% low and 37% (76 cases); Tauc gap 13% low and 23% (31 cases, and 1 with no value). Over amorphous materials of all sorts, they were 1% high and 2% for 50 bond lengths, and 1% high and 13% for 53 coordination numbers. No formation energy or thermal conductivity was compared.", "properties": {"density": {"bar": "met", "least_change_taken_as_resolved": "12%"}, "Young's modulus": {"bar": "missed, with an error in a change of 21% (23% among films), against a bar of 11% and 64% for predicting no change", "least_change_taken_as_resolved": "26%"}, "refractive index": {"bar": "missed, with an error in a change of 4.1% among films, against a bar of 3.5% and 19% for predicting no change", "least_change_taken_as_resolved": "7%"}, "dielectric constant κ": {"bar": "missed, with an error in a change of 37% (45% among films), against a bar of 15% and 90% for predicting no change", "least_change_taken_as_resolved": "57%"}, "Tauc gap": {"bar": "missed, with an error in a change of 23%, against a bar of 9% and 39% for predicting no change", "least_change_taken_as_resolved": "26%"}, "mean bond length": {"bar": "missed, with an error in a change of 2.7% among films, against a bar of 2% and 22% for predicting no change", "least_change_taken_as_resolved": "4%"}, "mean coordination number": {"bar": "missed, with an error in a change of 13% (15% among films), against a bar of 10% and 69% for predicting no change", "least_change_taken_as_resolved": "17%"}}}, "known_limit": "In the comparison with measurements, five of nine films with much La or Zr had a calculated κ of 1.6 to 1.8 times the measured one, though two of LaLuO₃ had a third too little. So a rise in κ that comes from adding either may not be real.", "atoms_in_the_cell": {"O": 64, "Sc": 8, "Zr": 26}, "density_g_per_cm3": 5.284, "youngs_modulus_gpa": 165.324, "mean_coordination": 6.618, "mean_bond_length_angstrom": 2.139, "formation_energy_ev_per_atom": -3.697, "static_dielectric_constant": 24.545, "refractive_index": 2.202, "tauc_gap_ev": 5.016, "bulk_modulus_gpa": 160.326, "shear_modulus_gpa": 62.239, "electronic_dielectric_constant": 4.682, "hse06_gap_between_levels_at_gamma_ev": 4.844, "failures": [], "structure_from_the_learned_potential": {"cubic_cell_side_angstrom": 10.579, "positions_angstrom": {"O": [[9.472, 0.028, 5.47], [5.911, 1.858, 7.585], [3.09, 8.382, 1.032], [4.072, 9.036, 6.256], [0.126, 1.025, 9.219], [0.653, 2.727, 2.509], [9.451, 6.188, 3.092], [3.663, 0.453, 1.581], [8.875, 1.059, 2.561], [5.637, 9.335, 1.777], [2.757, 0.481, 9.706], [0.955, 0.36, 1.174], [8.97, 3.27, 9.924], [6.446, 0.016, 4.822], [1.211, 5.264, 3.546], [5.511, 2.836, 4.224], [4.067, 1.02, 5.728], [10.461, 9.181, 8.089], [7.258, 6.779, 1.866], [1.166, 10.54, 4.063], [5.689, 4.506, 7.568], [9.225, 5.187, 7.957], [9.203, 7.578, 5.313], [2.565, 8.567, 9.032], [8.431, 7.556, 8.17], [8.728, 2.663, 4.778], [3.482, 6.628, 6.42], [6.222, 0.19, 10.226], [5.631, 5.659, 4.817], [3.511, 2.931, 10.24], [8.829, 3.482, 1.804], [3.293, 4.275, 5.356], [3.332, 3.373, 7.719], [0.571, 2.762, 5.35], [0.545, 5.626, 6.092], [0.951, 6.326, 8.601], [1.451, 0.701, 7.064], [6.253, 1.299, 2.295], [0.995, 2.943, 10.519], [8.813, 2.262, 7.511], [4.181, 6.753, 3.055], [0.677, 8.108, 2.72], [3.175, 3.905, 2.329], [6.92, 4.536, 2.877], [6.082, 7.546, 7.406], [8.13, 5.081, 5.709], [3.444, 5.936, 9.018], [2.984, 1.774, 3.47], [5.017, 9.733, 8.404], [6.6, 7.958, 4.555], [8.487, 0.796, 10.548], [5.236, 8.002, 10.03], [0.793, 3.685, 7.938], [7.688, 10.361, 7.809], [5.206, 5.233, 1.073], [6.385, 3.169, 10.296], [0.381, 8.178, 0.133], [8.525, 9.053, 2.738], [8.095, 8.734, 0.153], [1.149, 5.419, 0.575], [3.548, 9.48, 3.858], [6.756, 5.715, 9.605], [9.273, 5.778, 0.443], [1.237, 8.274, 5.784]], "Sc": [[10.52, 4.721, 2.081], [7.211, 5.811, 7.658], [10.23, 1.339, 4.092], [8.119, 9.346, 4.657], [4.897, 3.231, 6.281], [4.87, 4.348, 9.49], [5.358, 7.361, 1.399], [1.037, 9.854, 9.7]], "Zr": [[10.429, 4.643, 9.548], [2.059, 7.011, 10.392], [2.349, 5.122, 7.21], [7.386, 4.858, 0.696], [4.722, 0.728, 3.572], [9.795, 0.406, 7.422], [7.036, 8.768, 8.979], [5.59, 0.104, 6.703], [2.008, 9.626, 2.392], [2.578, 2.233, 1.289], [9.316, 7.67, 1.408], [9.945, 1.878, 0.755], [4.377, 9.934, 10.489], [10.186, 7.304, 7.334], [4.169, 7.773, 8.028], [0.421, 6.96, 4.374], [4.652, 7.497, 4.863], [4.832, 4.74, 3.082], [9.619, 3.794, 6.383], [2.283, 10.057, 5.684], [2.0, 3.449, 4.125], [7.592, 6.213, 4.147], [2.039, 2.125, 8.751], [7.366, 1.89, 9.152], [7.486, 2.614, 3.282], [7.388, 10.347, 1.436]]}}, "structure_relaxed_by_dft": {"cubic_cell_side_angstrom": 10.568, "positions_angstrom": {"O": [[9.47, 0.043, 5.473], [5.894, 1.839, 7.59], [3.098, 8.367, 1.037], [4.069, 9.033, 6.265], [0.111, 1.032, 9.204], [0.652, 2.704, 2.513], [9.458, 6.174, 3.082], [3.666, 0.429, 1.586], [8.852, 1.054, 2.562], [5.634, 9.33, 1.778], [2.735, 0.518, 9.758], [0.941, 0.358, 1.181], [8.945, 3.276, 9.923], [6.462, 0.038, 4.802], [1.226, 5.235, 3.532], [5.512, 2.825, 4.229], [4.076, 1.026, 5.719], [10.447, 9.174, 8.07], [7.258, 6.78, 1.879], [1.157, 10.513, 4.071], [5.681, 4.476, 7.612], [9.212, 5.19, 7.944], [9.196, 7.575, 5.286], [2.581, 8.595, 9.039], [8.41, 7.558, 8.117], [8.739, 2.663, 4.771], [3.459, 6.624, 6.41], [6.195, 0.217, 10.22], [5.64, 5.663, 4.834], [3.499, 2.963, 10.213], [8.824, 3.488, 1.819], [3.331, 4.28, 5.3], [3.296, 3.366, 7.656], [0.595, 2.734, 5.353], [0.542, 5.609, 6.076], [0.949, 6.324, 8.592], [1.502, 0.685, 7.105], [6.244, 1.318, 2.27], [0.982, 2.952, 10.508], [8.781, 2.273, 7.511], [4.18, 6.74, 3.065], [0.707, 8.085, 2.71], [3.196, 3.858, 2.316], [6.892, 4.534, 2.869], [6.058, 7.518, 7.376], [8.126, 5.074, 5.69], [3.432, 5.94, 9.009], [2.969, 1.732, 3.455], [5.025, 9.716, 8.394], [6.603, 7.971, 4.549], [8.474, 0.788, 10.516], [5.225, 7.986, 10.018], [0.774, 3.678, 7.922], [7.68, 10.337, 7.798], [5.184, 5.249, 1.062], [6.374, 3.188, 10.315], [0.372, 8.177, 0.125], [8.527, 9.054, 2.73], [8.077, 8.719, 0.145], [1.164, 5.409, 0.578], [3.553, 9.461, 3.87], [6.778, 5.755, 9.605], [9.278, 5.776, 0.441], [1.229, 8.257, 5.784]], "Sc": [[10.521, 4.705, 2.073], [7.196, 5.787, 7.646], [10.235, 1.341, 4.073], [8.132, 9.341, 4.648], [4.897, 3.213, 6.289], [4.844, 4.379, 9.554], [5.347, 7.355, 1.405], [1.022, 9.849, 9.675]], "Zr": [[10.409, 4.639, 9.533], [2.049, 7.004, 10.389], [2.339, 5.123, 7.181], [7.387, 4.857, 0.701], [4.73, 0.719, 3.555], [9.722, 0.399, 7.43], [7.015, 8.727, 8.972], [5.588, 0.092, 6.683], [2.023, 9.623, 2.404], [2.569, 2.198, 1.261], [9.305, 7.664, 1.402], [9.931, 1.871, 0.745], [4.357, 9.922, 10.469], [10.175, 7.297, 7.307], [4.157, 7.759, 8.031], [0.439, 6.939, 4.357], [4.66, 7.497, 4.875], [4.813, 4.729, 3.108], [9.618, 3.785, 6.371], [2.282, 10.043, 5.695], [2.018, 3.416, 4.11], [7.594, 6.22, 4.137], [2.021, 2.122, 8.707], [7.33, 1.904, 9.156], [7.472, 2.612, 3.286], [7.379, 10.348, 1.425]]}}, "run_times": ["melt and quench on the learned potential PET-MAD-S 1.6 (with VASP's single points, to correct its pressure), 6 runs (98 atoms): 5,290 to 10,098 s each on 4 vCPUs (AMD EPYC).", "r²SCAN+rVV10 relaxation in VASP, 6 runs (98 atoms): 336 to 1,782 s each on 16 vCPUs (AMD EPYC, Intel Xeon).", "r²SCAN response to a field in VASP, 4 runs (98 atoms): 948 to 4,786 s each on 16 vCPUs (AMD EPYC, Intel Xeon).", "r²SCAN+rVV10 force constants in VASP, 4 runs (98 atoms): 474 to 1,295 s each on 16 vCPUs (AMD EPYC, Intel Xeon).", "r²SCAN+rVV10 elastic constants in VASP, 6 runs (98 atoms): 671 to 2,297 s each on 16 vCPUs (AMD EPYC, Intel Xeon).", "HSE06 levels in VASP, 4 runs (98 atoms): 166 to 334 s each on 16 vCPUs (AMD EPYC, Intel Xeon).", "r²SCAN optical spectrum in VASP, 4 runs (98 atoms): 594 to 1,259 s each on 16 vCPUs (AMD EPYC, Intel Xeon)."]}